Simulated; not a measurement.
{"formula": "Y2FeRu3", "space_group": "R-3m", "property": "electric field gradients and quadrupole couplings", "method": {"name": "r²SCAN", "program": "dft", "known_error": "In our tests on 74 crystals, none a known magnet or with a U, 83 quadrupole couplings lay typically 10% from the measured ones, but small ones can be far off, and in four salts with nearly degenerate d orbitals Fe's Mössbauer splittings were mostly 1.6 to 3 times too large."}, "notes": ["The gradients are for atoms at rest. Vzz is the tensor's principal value of largest size. A coupling is the size of eQVzz/h, for the isotope's tabulated quadrupole moment Q (Stone, IAEA, INDC(NDS)-0833, 2021).", "The gradients are those of the magnetic state, whose order, uneven filling of the orbitals or slight distortion can give a site a gradient or an asymmetry that the structure's symmetry forbids. Where it makes a site's atoms differ, the largest is given. An NQR line leaves out the hyperfine field of that order, which would split it.", "The remaining notes are on the crystal's structure and ground state.", "r²SCAN can give a metal moments that are too large, or that the real one lacks, and can choose the wrong order."], "caution": "Some of these results are doubtful; see the notes after them.", "values": {"sites": {"Y": {"Vzz_1e21_V_per_m2": 0.26, "asymmetry": 0.0}, "Fe": {"Vzz_1e21_V_per_m2": -3.05, "asymmetry": 0.0}, "Ru": {"Vzz_1e21_V_per_m2": 3.41, "asymmetry": 0.63, "Vzz_axis": "at 55° to its shortest bond (to Fe)", "isotope": "101Ru", "quadrupole_coupling_size_MHz": 37.9, "highest_NQR_line_MHz": 10.7}}}, "structure": {"cell": {"a": 5.368, "c": 12.565}, "sites": [["Y", "6c", 0, 0, 0.3752], ["Fe", "3a", 0, 0, 0], ["Ru", "9d", 0.5, 0, 0.5]], "relaxed_in": "r²SCAN", "starting_structure": "a calculated one from the Alexandria database"}, "ground_state": {"method": "r²SCAN", "program": "dft", "energy_above_hull_meV_per_atom": 0, "magnetic_order": "ferromagnetic"}, "notes_on_the_results": {"notes": ["By Löwdin's projections, Ru's d orbitals hold 7.39 electrons, and dxy + dx²−y² − (dxz + dyz)/2 − dz² is −0.13, with z along the axis of Vzz. These counts move charge from anions to cations, so they compare only between sites with like neighbours, and to about 0.03 electron. A positive imbalance makes Vzz more positive, but uneven p orbitals, which aren't counted, often outweigh it.", "At Y and Fe, a coarser mesh of k-points may change the gradient by up to a quarter, or by 0.04 × 10²¹ V/m² where it is small."]}, "run_times": {"this_property": ["r²SCAN single point with electric field gradients, 2 runs (6 atoms, spin-polarised): 38 s (12×12×12 k-mesh) and 69 s (16×16×16 k-mesh) on 16 vCPUs (AMD EPYC).", "r²SCAN single point (6 atoms, 1,024 k-points, spin-polarised): 73 s on 4 vCPUs (AMD EPYC).", "Together these used 33 vCPU-minutes."]}}